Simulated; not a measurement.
{"formula": "CoRhCuGe", "space_group": "F-43m", "property": "magnetic ordering temperature, exchange couplings and magnons", "method": {"name": "r²SCAN linear response, with a classical Monte Carlo", "program": "The DFT code and UppASD 6.0.2"}, "notes": ["The spins are turned slightly, with all the electrons free to relax, and the energy is mapped on E = −Σ J e·e over pairs of unit vectors, so a positive J favours parallel spins.", "The Curie–Weiss temperature is much rougher than an ordering temperature, and can have the wrong sign where couplings compete.", "A coupling's neighbours are the number of such pairs that an atom of its first site has, on average.", "The remaining notes are on the crystal's structure and ground state.", "r²SCAN puts the magnetic metals Cr, Fe and Co too low in energy beside many of their compounds, so one that has been made can seem unstable, most of all where that element is among its competing phases.", "r²SCAN can give a metal moments that are too large, or that the real one lacks, and can choose the wrong order."], "caution": "Some of these results are doubtful; see the notes after them.", "values": {"neel_temperature_K": 177, "mean_field_temperature_K": 258, "curie_weiss_temperature_K": -448, "model_keeps_the_order": true, "magnon_bandwidth_meV": 171, "fastest_magnon_speed_km_per_s": 98, "mean_spins_with_what_they_induce_μB": {"Co": 1.24}, "chief_couplings": [{"pair": "Co–Co", "distance_Å": 4.13, "neighbours": 6, "spins": "opposed", "J_meV": -3.4}, {"pair": "Co–Co", "distance_Å": 4.13, "neighbours": 6, "spins": "parallel", "J_meV": -2.0}, {"pair": "Co–Co", "distance_Å": 5.84, "neighbours": 6, "spins": "opposed", "J_meV": -11.6}, {"pair": "Co–Co", "distance_Å": 7.15, "neighbours": 6, "spins": "parallel", "J_meV": -2.6}, {"pair": "Co–Co", "distance_Å": 7.15, "neighbours": 18, "spins": "67% opposed", "J_meV": -0.3}, {"pair": "Co–Co", "distance_Å": 8.26, "neighbours": 6, "spins": "parallel", "J_meV": 0.7}, {"pair": "Co–Co", "distance_Å": 8.26, "neighbours": 6, "spins": "parallel", "J_meV": -0.1}, {"pair": "Co–Co", "distance_Å": 9.24, "neighbours": 12, "spins": "parallel", "J_meV": 0.49}, {"pair": "Co–Co", "distance_Å": 9.24, "neighbours": 12, "spins": "opposed", "J_meV": 0.26}, {"pair": "Co–Co", "distance_Å": 10.93, "neighbours": 48, "spins": "half opposed", "J_meV": {"from": -0.27, "to": -0.08}}]}, "structure": {"cell": {"a": 5.842}, "sites": [["Co", "4a", 0, 0, 0], ["Rh", "4b", 0.5, 0.5, 0.5], ["Cu", "4c", 0.25, 0.25, 0.25], ["Ge", "4d", 0.75, 0.75, 0.75]], "relaxed_in": "r²SCAN", "starting_structure": "a calculated one from the Alexandria database"}, "ground_state": {"method": "r²SCAN", "program": "dft", "energy_above_hull_meV_per_atom": 122, "magnetic_order": "antiferromagnetic"}, "notes_on_the_results": {"notes": ["In this calculation it is a metal.", "All of one atom's couplings add up to: Co +75.5 meV. In such a sum each counts as positive where it favours this order. The model fades them out between 12 and 24 Å, and each sum is of the faded ones, though the chief couplings are given whole. Pairs that the crystal's symmetry relates have different couplings in this order, which no Heisenberg model on a rigid lattice would give. The couplings are therefore averaged for all but the magnons, and then add up to: Co +66.7 meV. In the model, parallel spins lie 91 meV per spin above this order, with the structure held.", "In the model this order is stable against every small turn, so no spiral, canting or other order lies lower.", "Couplings that oppose this order cancel 44% of those that favour it. The Monte Carlo's figure is sensitive to errors in that share.", "The magnons are from linear spin-wave theory without anisotropy. The long waves' speed in the slowest direction couldn't be settled. The higher magnons would be broadened by the electrons' spin flips.", "The response is on a k-mesh of 864 points, with a smearing of 0.1 eV.", "A metal's distant couplings converge slowly. In our test on 142 metals of up to 16 atoms, by the force theorem, a k-mesh 1.5 times as fine, with the couplings faded out by 36 Å, changed the mean-field temperature by a median 1%. It changed those stiffnesses and magnon speeds that we would give as values by a median 3%, and one in ten by over 14%, and it reversed the order's stability against small turns in 9 of the metals."]}, "run_times": {"this_property": ["r²SCAN single point (8 atoms, 196 k-points, spin-polarised, light settings): 37 s on 4 vCPUs (Intel Xeon).", "r²SCAN single point with exchange couplings (8 atoms, 864 k-points, spin-polarised): 5.7 min on 8 vCPUs (Intel Xeon).", "UppASD, classical Heisenberg Monte Carlo temperature scan with the model's ground state and spin waves (2 spins and 1,156 couplings per cell, supercells of some thousands of spins): 7.3 min on 4 vCPUs (AMD EPYC).", "Together these used 77 vCPU-minutes."]}}